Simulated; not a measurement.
{"material": "amorphous Hf₀.₉Tb₀.₁O₁.₉₅ on monolayer WSe₂", "family": "amorphous insulators on monolayer channels", "design": {"channel": "WSe2", "host": "Hf", "guest": "Tb", "share": 0.1, "nitrogen": 0}, "what": "one periodic stack of amorphous Hf₀.₉Tb₀.₁O₁.₉₅ and monolayer WSe₂, with two interfaces", "formula": "Hf36Tb4W12H8O82Se24", "method": "A stack is periodic, with one perfect trigonal prismatic sheet of 12 formula units between the two faces of a film of the insulator. The film was melted and quenched alone by the learned potential PET-MAD, with every mass set to 25 u, and four hydrogens on each face, which extra anions balance (two H₂O in an oxide). Restraints kept it within 21 Å, the anions apart, and each hydrogen on an anion near its face. That potential, with D3's dispersion, laid the sheet on the film and set the stack's height. Then r²SCAN+rVV10 relaxed its atoms for up to about eight steps at Γ, and r²SCAN at one other k-point lined up the sheet and the film's middle by the potentials at their atoms. The insulator's edges are medians over 6 cells of the glass alone, which PET-MAD quenched and r²SCAN relaxed. They are from PBE0 with 1/ε∞ of exact exchange, in one snapshot of PET-MAD's zero-point and 300 K vibrations. The sheet is cut from the 2H crystal, as r²SCAN+rVV10 relaxes that. Its edges are the free sheet's in HSE06, each moved as spin–orbit coupling moves r²SCAN's. The code is our DFT code, but for the crystal, the spin–orbit shifts and the glass's ε∞, which are VASP's.", "check_against_measurements": {"summary": "This method failed its check, against 20 barriers for holes by photoemission on MoS₂ and WS₂ of one or more layers. A change of insulator was 1.31 eV off (root mean square), where 0.5 was allowed and predicting no change gives 1.28. The values were 1.0 eV off, and the worst, one each of TiO₂ and ZnO, 2.5 eV. Three changes of channel on silica were 0.95 eV off, against 0.57. Six conduction edges by internal photoemission were from 0.4 eV too low to 1.4 eV too high. These figures are from before hydrogen was tethered to the anions in the melt. The channel's gap, which the barrier for electrons subtracts, is unchecked, as are the density, the permittivity and the bonds.", "properties": {}}, "known_limit": "Where our DFT code holds a lanthanide's 4f shell in the core, it uses pslibrary's PAW files with an added f projector. That projector was set by agreement with VASP, so a repeat in VASP isn't wholly independent.", "caveats": ["The barriers rest on the dipoles of the film's faces, which the potential and the assumed amount of hydrogen set, and the standard errors leave that out. The potential feels no long-range field, and nothing keeps a film unpolarised. So a stack's barriers are for the film's middle, between faces whose own can differ by 2 eV. An insulator that is grown on a sheet may meet it quite differently, and its screening of the sheet's gap isn't included.", "A stack has a gap if r²SCAN gives it over 0.3 eV at its one k-point. The others are averaged in, and the mean is unsound if they are the majority.", "The learned potential treated Tb as Y. DFT has Tb with its 4f shell in the core, so the edges leave out any 4f levels.", "By our own rule, a cell is partly crystallised if its cations' strongest Bragg peak is over half a perfect crystal's. Glassy ones have 0.15 to 0.4 of it, and some lie between.", "The hybrid's gaps of these glasses can miss those of real films by about 2 eV either way. Silica's is 9.9 eV against a measured 8.9 (Afanas'ev and Stesmans, 2000).", "The quick quench leaves defects in some films, such as molecules of water, or silicon with under four anions."], "this_stack": {"electron_barrier_ev": 1.483, "hole_barrier_ev": 2.744, "r2scan_gap_at_one_k_point_ev": 2.259}, "mean_of_all_stacks": {"electron_barrier_ev": 1.515, "hole_barrier_ev": 2.712, "percent_with_a_gap": 100.0}, "partly_crystallised": false, "strongest_bragg_peak_of_the_cations": 0.352, "closest_pair_across_without_hydrogen": {"atoms": "Se–O", "angstrom": 3.02}, "hydrogens_on_no_anion": 0, "oxygens_with_two_or_more_hydrogens": 1, "quench_ps": 13.8, "structure_from_learned_potential": {"lattice_angstrom": [[11.424, 0.0, 0.0], [-5.712, 9.894, 0.0], [0.0, 0.0, 23.325]], "sites_fractional": [["W", 0.1603, 0.6697, 0.0703], ["Se", 0.8263, 0.3355, 0.998], ["Se", 0.8271, 0.3356, 0.1402], ["W", 0.3274, 0.0037, 0.0689], ["Se", 0.9929, 0.6694, 0.9996], ["Se", 0.9923, 0.6685, 0.1416], ["W", 0.1609, 0.1697, 0.0685], ["Se", 0.8275, 0.836, 0.9988], ["Se", 0.8278, 0.837, 0.142], ["W", 0.3274, 0.5027, 0.0697], ["Se", 0.9936, 0.1686, 0.9975], ["Se", 0.9953, 0.1703, 0.1403], ["W", 0.4948, 0.8373, 0.0712], ["Se", 0.1612, 0.5042, 0.9985], ["Se", 0.1599, 0.5018, 0.1405], ["W", 0.4935, 0.3384, 0.0676], ["Se", 0.16, 0.0011, 0.998], ["Se", 0.1618, 0.0048, 0.1405], ["W", 0.6616, 0.6702, 0.0707], ["Se", 0.3259, 0.3373, 0.9965], ["Se", 0.3272, 0.3358, 0.14], ["W", 0.8277, 0.0028, 0.0701], ["Se", 0.4955, 0.6717, 0.0008], ["Se", 0.4935, 0.669, 0.1418], ["W", 0.6603, 0.1695, 0.0691], ["Se", 0.3282, 0.8356, 0.9991], ["Se", 0.3266, 0.8373, 0.1411], ["W", 0.8255, 0.5024, 0.0696], ["Se", 0.4941, 0.1696, 0.997], ["Se", 0.4945, 0.1739, 0.1382], ["W", 0.9937, 0.8366, 0.0703], ["Se", 0.6615, 0.5058, 0.9975], ["Se", 0.6588, 0.5012, 0.1409], ["W", 0.9939, 0.3355, 0.0689], ["Se", 0.66, 0.0015, 0.9989], ["Se", 0.6619, 0.0053, 0.1417], ["O", 0.9524, 0.4402, 0.6552], ["Hf", 0.0959, 0.8538, 0.8264], ["Hf", 0.0609, 0.9689, 0.5109], ["O", 0.8937, 0.8999, 0.6156], ["O", 0.9056, 0.7384, 0.8579], ["O", 0.9765, 0.0842, 0.5215], ["O", 0.149, 0.7346, 0.8776], ["O", 0.9781, 0.6982, 0.656], ["O", 0.1372, 0.0323, 0.8542], ["O", 0.2059, 0.4489, 0.7354], ["Hf", 0.7897, 0.3279, 0.5925], ["O", 0.9659, 0.4653, 0.8826], ["Hf", 0.314, 0.0157, 0.4017], ["O", 0.7144, 0.1616, 0.7677], ["O", 0.5539, 0.8453, 0.2949], ["Hf", 0.5644, 0.4048, 0.8028], ["Hf", 0.0925, 0.4369, 0.541], ["O", 0.6746, 0.3042, 0.5136], ["O", 0.7129, 0.9684, 0.5345], ["Hf", 0.8678, 0.0718, 0.5945], ["Hf", 0.6227, 0.7822, 0.6805], ["Hf", 0.1678, 0.7856, 0.6117], ["O", 0.6621, 0.8414, 0.4161], ["O", 0.6026, 0.4566, 0.4403], ["Hf", 0.8083, 0.4923, 0.4731], ["O", 0.6766, 0.6527, 0.6499], ["O", 0.1694, 0.9425, 0.6625], ["Hf", 0.5743, 0.0237, 0.3069], ["O", 0.1849, 0.4268, 0.8493], ["Hf", 0.0703, 0.0539, 0.3571], ["Hf", 0.2483, 0.2696, 0.6055], ["Hf", 0.7728, 0.0215, 0.788], ["O", 0.4679, 0.0585, 0.2519], ["O", 0.3442, 0.9267, 0.5778], ["O", 0.5242, 0.621, 0.4854], ["O", 0.8626, 0.6419, 0.4147], ["Tb", 0.8405, 0.6667, 0.3266], ["Tb", 0.1558, 0.2069, 0.8154], ["O", 0.146, 0.0285, 0.4336], ["Hf", 0.332, 0.0865, 0.7166], ["O", 0.3975, 0.2707, 0.282], ["O", 0.4882, 0.0062, 0.3817], ["Tb", 0.5704, 0.4113, 0.6591], ["Hf", 0.2329, 0.4441, 0.3786], ["O", 0.2502, 0.3754, 0.5362], ["Hf", 0.3102, 0.563, 0.6605], ["O", 0.4462, 0.6235, 0.8822], ["Hf", 0.2738, 0.7073, 0.4666], ["Hf", 0.4301, 0.138, 0.5633], ["O", 0.9386, 0.8862, 0.3228], ["O", 0.9517, 0.1291, 0.3963], ["O", 0.4081, 0.5162, 0.3295], ["O", 0.45, 0.6584, 0.725], ["O", 0.7341, 0.1242, 0.432], ["O", 0.8406, 0.1866, 0.6576], ["O", 0.3707, 0.3671, 0.8155], ["O", 0.4919, 0.2287, 0.3798], ["Hf", 0.642, 0.1026, 0.6878], ["Hf", 0.5245, 0.4153, 0.3527], ["O", 0.285, 0.9296, 0.7782], ["O", 0.8064, 0.1242, 0.8675], ["Hf", 0.5207, 0.9012, 0.5698], ["Hf", 0.7073, 0.688, 0.4487], ["O", 0.4665, 0.7273, 0.617], ["Hf", 0.0178, 0.971, 0.6899], ["O", 0.1972, 0.6462, 0.5547], ["Tb", 0.7942, 0.3056, 0.8433], ["O", 0.2493, 0.7128, 0.677], ["O", 0.9795, 0.8524, 0.7591], ["Hf", 0.521, 0.7185, 0.3567], ["Hf", 0.4297, 0.4269, 0.4915], ["Hf", 0.0996, 0.5589, 0.8247], ["O", 0.0382, 0.8024, 0.5538], ["O", 0.7919, 0.3632, 0.4076], ["O", 0.0555, 0.4134, 0.3509], ["O", 0.05, 0.6672, 0.7711], ["O", 0.3845, 0.4347, 0.6509], ["O", 0.2355, 0.0456, 0.3309], ["O", 0.7971, 0.8896, 0.7281], ["O", 0.6718, 0.9553, 0.6388], ["O", 0.1445, 0.4037, 0.6252], ["O", 0.2185, 0.8254, 0.4305], ["O", 0.5956, 0.1102, 0.5865], ["Hf", 0.0152, 0.322, 0.7022], ["Hf", 0.3688, 0.8253, 0.7439], ["O", 0.2264, 0.1058, 0.5539], ["O", 0.7652, 0.6224, 0.5203], ["O", 0.1798, 0.1203, 0.7359], ["O", 0.9527, 0.4112, 0.7663], ["O", 0.6672, 0.2806, 0.6654], ["O", 0.6356, 0.3447, 0.862], ["Hf", 0.8086, 0.0045, 0.4585], ["O", 0.3396, 0.6579, 0.3919], ["O", 0.3044, 0.6842, 0.805], ["O", 0.9139, 0.2586, 0.5559], ["O", 0.7508, 0.876, 0.8412], ["O", 0.0563, 0.1526, 0.6445], ["O", 0.6524, 0.6449, 0.3624], ["Hf", 0.9121, 0.5454, 0.714], ["O", 0.593, 0.5997, 0.7973], ["O", 0.7616, 0.1721, 0.3069], ["O", 0.3261, 0.3559, 0.4195], ["Hf", 0.3855, 0.5529, 0.8045], ["O", 0.4681, 0.3387, 0.558], ["O", 0.7637, 0.4913, 0.6121], ["O", 0.9661, 0.1626, 0.7631], ["O", 0.1641, 0.4894, 0.4602], ["Hf", 0.8398, 0.6925, 0.5982], ["O", 0.452, 0.8312, 0.494], ["O", 0.3799, 0.1949, 0.6417], ["O", 0.5797, 0.9105, 0.7451], ["O", 0.7359, 0.5088, 0.7474], ["O", 0.1583, 0.2511, 0.3223], ["O", 0.4857, 0.2644, 0.7435], ["O", 0.6781, 0.4687, 0.3038], ["O", 0.8758, 0.8667, 0.4663], ["O", 0.439, 0.9953, 0.6886], ["O", 0.4212, 0.1008, 0.4785], ["Hf", 0.7913, 0.752, 0.8009], ["Hf", 0.6071, 0.1983, 0.4371], ["Hf", 0.8812, 0.2599, 0.3715], ["O", 0.9356, 0.4824, 0.5287], ["H", 0.3378, 0.1769, 0.2995], ["H", 0.4589, 0.2588, 0.2573], ["H", 0.2236, 0.2727, 0.292], ["H", 0.3943, 0.997, 0.2279], ["H", 0.0849, 0.6975, 0.909], ["H", 0.1977, 0.4378, 0.8905], ["H", 0.8002, 0.0709, 0.9005], ["H", 0.5395, 0.6919, 0.8866]]}, "structure_after_r2scan": {"lattice_angstrom": [[11.424, 0.0, 0.0], [-5.712, 9.894, 0.0], [0.0, 0.0, 23.325]], "sites_fractional": [["W", 0.1335, 0.7163, 0.0734], ["Se", 0.8, 0.3826, 0.0014], ["Se", 0.8004, 0.3841, 0.1453], ["W", 0.2998, 0.0503, 0.0735], ["Se", 0.9672, 0.717, 0.0018], ["Se", 0.9659, 0.7162, 0.1449], ["W", 0.1341, 0.217, 0.0737], ["Se", 0.8006, 0.8837, 0.0014], ["Se", 0.8006, 0.8836, 0.1453], ["W", 0.3011, 0.5506, 0.0739], ["Se", 0.9678, 0.2176, 0.0019], ["Se", 0.9672, 0.2173, 0.1452], ["W", 0.467, 0.8843, 0.0745], ["Se", 0.1349, 0.5501, 0.0022], ["Se", 0.1337, 0.55, 0.1453], ["W", 0.4673, 0.384, 0.0729], ["Se", 0.1338, 0.0506, 0.0017], ["Se", 0.1333, 0.0503, 0.1454], ["W", 0.6341, 0.7174, 0.0735], ["Se", 0.3001, 0.3839, 0.0017], ["Se", 0.3012, 0.3837, 0.1452], ["W", 0.8008, 0.0502, 0.0736], ["Se", 0.467, 0.7192, 0.0029], ["Se", 0.4677, 0.7171, 0.1457], ["W", 0.6339, 0.2175, 0.0738], ["Se", 0.3008, 0.8839, 0.0021], ["Se", 0.2982, 0.8824, 0.1449], ["W", 0.7996, 0.5495, 0.073], ["Se", 0.4669, 0.2166, 0.0016], ["Se", 0.467, 0.2177, 0.1445], ["W", 0.9671, 0.8842, 0.0734], ["Se", 0.6337, 0.5508, 0.0012], ["Se", 0.6336, 0.5501, 0.1449], ["W", 0.9669, 0.3839, 0.0735], ["Se", 0.6331, 0.0502, 0.0024], ["Se", 0.6351, 0.0513, 0.1455], ["O", 0.971, 0.4275, 0.6485], ["Hf", 0.1021, 0.8326, 0.8245], ["Hf", 0.0682, 0.9587, 0.5099], ["O", 0.9066, 0.892, 0.6137], ["O", 0.9102, 0.7107, 0.8537], ["O", 0.9838, 0.0741, 0.5196], ["O", 0.1508, 0.7074, 0.8731], ["O", 0.9846, 0.6757, 0.6539], ["O", 0.1425, 0.0081, 0.8547], ["O", 0.2086, 0.44, 0.7348], ["Hf", 0.7988, 0.3145, 0.5907], ["O", 0.9784, 0.4457, 0.8773], ["Hf", 0.321, 0.0071, 0.4], ["O", 0.7205, 0.1356, 0.7709], ["O", 0.5591, 0.8385, 0.2937], ["Hf", 0.5689, 0.3849, 0.8024], ["Hf", 0.1018, 0.429, 0.5405], ["O", 0.6811, 0.2918, 0.5112], ["O", 0.7193, 0.9655, 0.5335], ["Hf", 0.8749, 0.0583, 0.5927], ["Hf", 0.6289, 0.7684, 0.6783], ["Hf", 0.1744, 0.7746, 0.6128], ["O", 0.6698, 0.8314, 0.4157], ["O", 0.6107, 0.4471, 0.4394], ["Hf", 0.8149, 0.4804, 0.4718], ["O", 0.6857, 0.641, 0.6467], ["O", 0.1727, 0.93, 0.662], ["Hf", 0.5749, 0.0157, 0.301], ["O", 0.1899, 0.4056, 0.8469], ["Hf", 0.0777, 0.0428, 0.3551], ["Hf", 0.2601, 0.2617, 0.6035], ["Hf", 0.7843, 0.9972, 0.7857], ["O", 0.4498, 0.042, 0.2525], ["O", 0.3551, 0.9198, 0.5794], ["O", 0.5339, 0.6121, 0.4854], ["O", 0.8694, 0.6306, 0.4133], ["Tb", 0.8482, 0.6527, 0.3244], ["Tb", 0.1575, 0.1844, 0.8168], ["O", 0.1531, 0.0178, 0.4322], ["Hf", 0.3388, 0.0705, 0.7148], ["O", 0.4016, 0.2689, 0.2808], ["O", 0.4984, 0.0011, 0.3774], ["Tb", 0.5798, 0.4001, 0.6597], ["Hf", 0.241, 0.4374, 0.3781], ["O", 0.2608, 0.3659, 0.5341], ["Hf", 0.3194, 0.552, 0.6609], ["O", 0.4392, 0.5932, 0.8865], ["Hf", 0.2836, 0.6988, 0.4662], ["Hf", 0.4381, 0.1288, 0.5612], ["O", 0.9448, 0.8747, 0.3222], ["O", 0.9572, 0.1169, 0.3945], ["O", 0.4155, 0.5111, 0.3281], ["O", 0.4612, 0.6393, 0.7244], ["O", 0.7426, 0.1152, 0.4309], ["O", 0.8482, 0.1715, 0.6562], ["O", 0.3741, 0.3454, 0.8121], ["O", 0.4939, 0.2198, 0.3795], ["Hf", 0.6549, 0.0966, 0.6899], ["Hf", 0.5284, 0.4083, 0.3523], ["O", 0.2889, 0.9106, 0.7759], ["O", 0.8487, 0.1109, 0.8637], ["Hf", 0.528, 0.8939, 0.5712], ["Hf", 0.7162, 0.6788, 0.4475], ["O", 0.4736, 0.716, 0.6156], ["Hf", 0.024, 0.9657, 0.692], ["O", 0.204, 0.6368, 0.5543], ["Tb", 0.802, 0.2799, 0.8456], ["O", 0.2621, 0.704, 0.6766], ["O", 0.9908, 0.8396, 0.7577], ["Hf", 0.5302, 0.7129, 0.3552], ["Hf", 0.4399, 0.4183, 0.4906], ["Hf", 0.105, 0.5357, 0.8164], ["O", 0.0491, 0.7936, 0.5533], ["O", 0.7985, 0.3525, 0.4051], ["O", 0.0618, 0.4023, 0.3503], ["O", 0.045, 0.6378, 0.7651], ["O", 0.3939, 0.4228, 0.6508], ["O", 0.2417, 0.0333, 0.3285], ["O", 0.806, 0.8696, 0.7238], ["O", 0.6778, 0.9438, 0.6381], ["O", 0.1604, 0.3919, 0.623], ["O", 0.23, 0.8159, 0.4283], ["O", 0.607, 0.1118, 0.5908], ["Hf", 0.027, 0.3033, 0.6969], ["Hf", 0.3798, 0.8119, 0.7439], ["O", 0.2356, 0.0968, 0.5521], ["O", 0.775, 0.6115, 0.5193], ["O", 0.1927, 0.1101, 0.7359], ["O", 0.9498, 0.3812, 0.761], ["O", 0.7059, 0.2882, 0.6739], ["O", 0.6428, 0.3238, 0.8598], ["Hf", 0.8161, 0.9956, 0.4572], ["O", 0.3501, 0.6512, 0.3921], ["O", 0.3129, 0.6677, 0.8031], ["O", 0.9247, 0.2483, 0.555], ["O", 0.7601, 0.8501, 0.8365], ["O", 0.0676, 0.1462, 0.6434], ["O", 0.6601, 0.6357, 0.3615], ["Hf", 0.905, 0.5105, 0.7086], ["O", 0.5948, 0.5785, 0.8025], ["O", 0.7633, 0.1622, 0.305], ["O", 0.3372, 0.3511, 0.418], ["Hf", 0.3936, 0.5348, 0.8061], ["O", 0.4761, 0.3293, 0.5578], ["O", 0.7721, 0.4773, 0.6107], ["O", 0.9761, 0.1329, 0.7551], ["O", 0.173, 0.4799, 0.4597], ["Hf", 0.8508, 0.6806, 0.5971], ["O", 0.4594, 0.8233, 0.4954], ["O", 0.3902, 0.1822, 0.6407], ["O", 0.5897, 0.8908, 0.7437], ["O", 0.7383, 0.5044, 0.7456], ["O", 0.1664, 0.2424, 0.3224], ["O", 0.4975, 0.2464, 0.7416], ["O", 0.6784, 0.455, 0.3023], ["O", 0.8827, 0.856, 0.4667], ["O", 0.4527, 0.9842, 0.6892], ["O", 0.4301, 0.0879, 0.477], ["Hf", 0.7982, 0.7223, 0.7963], ["Hf", 0.6144, 0.1884, 0.434], ["Hf", 0.8864, 0.2474, 0.369], ["O", 0.9424, 0.47, 0.5267], ["H", 0.3469, 0.1732, 0.2958], ["H", 0.4682, 0.2692, 0.2547], ["H", 0.2288, 0.2676, 0.2906], ["H", 0.3533, 0.0032, 0.2573], ["H", 0.0802, 0.6609, 0.9015], ["H", 0.1956, 0.4192, 0.8881], ["H", 0.8434, 0.0573, 0.8965], ["H", 0.5327, 0.657, 0.8944]]}, "definitions": "The barrier for holes is the channel's valence edge less the insulator's, and that for electrons is the insulator's conduction edge less the channel's. By our own rule, the glass's valence edge passes over one filled level for every 20 anions, which in oxides usually puts it 0.2 to 0.7 eV under the highest, and with nitrogen can put it further. Its conduction edge passes over up to as many empty levels that are spread over fewer than ten atoms.", "run_times": ["r²SCAN and HSE06 on the channel in our DFT code, 2 runs (3 to 12 atoms): 24 to 45 s each on 16 vCPUs (AMD EPYC, Intel Xeon).", "melt, quench and vibrations of the glass with PET-MAD, 6 runs (106 atoms): 984 to 2,112 s each on 4 vCPUs (AMD EPYC, Intel Xeon).", "r²SCAN relaxation of the glass in our DFT code, 6 runs (106 atoms): 110 to 734 s each on 16 vCPUs (AMD EPYC).", "levels of the glass in our DFT code, once with HSE06 and twice with dielectric-dependent PBE0, 6 runs (106 atoms): 487 to 1,004 s each on 16 vCPUs (AMD EPYC, Intel Xeon).", "melt and quench of the film with PET-MAD, 16 runs (130 atoms): 1,144 to 5,688 s each on 4 vCPUs (AMD EPYC, Intel Xeon).", "relaxation of the sheet on the film with PET-MAD and D3, 16 runs (166 atoms): 250 to 602 s each on 4 vCPUs (AMD EPYC, Intel Xeon).", "r²SCAN+rVV10 relaxation of the stack in our DFT code, 16 runs (166 atoms): 117 to 175 s each on 16 vCPUs (AMD EPYC, Intel Xeon)."]}